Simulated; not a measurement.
{"formula": "Sr2TiMoO6", "space_group": "C2/m", "property": "electric field gradients and quadrupole couplings", "method": {"name": "r²SCAN+U (U = 1.4 eV on Ti and 2.7 eV on Mo)", "program": "dft", "known_error": "In our tests on 74 crystals, none a known magnet or with a U, 83 quadrupole couplings lay typically 10% from the measured ones, but small ones can be far off, and in four salts with nearly degenerate d orbitals Fe's Mössbauer splittings were mostly 1.6 to 3 times too large."}, "notes": ["The gradients are for atoms at rest. Vzz is the tensor's principal value of largest size. A coupling is the size of eQVzz/h, for the isotope's tabulated quadrupole moment Q (Stone, IAEA, INDC(NDS)-0833, 2021). A site's number counts its element's sites in the structure's order.", "The gradients are those of the magnetic state, whose order, uneven filling of the orbitals or slight distortion can give a site a gradient or an asymmetry that the structure's symmetry forbids. Where it makes a site's atoms differ, the largest is given. An NQR line leaves out the hyperfine field of that order, which would split it.", "The remaining notes are on the crystal's structure and ground state.", "The gap in r²SCAN+U may be too narrow, but a U on Mo or W can also open a gap in a crystal that is really a metal.", "r²SCAN+U can choose the wrong magnetic order, or give one to a crystal that really has none.", "With a U, an order of the d orbitals can distort a crystal far more than it really does."], "caution": "Some of these results are doubtful; see the notes after them.", "values": {"sites": {"Sr": {"Vzz_1e21_V_per_m2": 2.45, "asymmetry": 0.96, "isotope": "87Sr", "quadrupole_coupling_size_MHz": 18.1, "highest_NQR_line_MHz": 2.77}, "Ti": {"Vzz_1e21_V_per_m2": -2.05, "asymmetry": 0.12, "Vzz_axis": "towards a neighbouring O", "isotope": "49Ti", "quadrupole_coupling_size_MHz": 12.3, "highest_NQR_line_MHz": 2.62}, "Mo": {"Vzz_1e21_V_per_m2": -10.8, "asymmetry": 0.1, "isotope": "95Mo", "quadrupole_coupling_size_MHz": 5.74, "highest_NQR_line_MHz": 1.72}, "O1": {"Vzz_1e21_V_per_m2": 3.81, "asymmetry": 0.17, "isotope": "17O", "quadrupole_coupling_size_MHz": 2.36, "highest_NQR_line_MHz": 0.704}, "O2": {"Vzz_1e21_V_per_m2": -3.09, "asymmetry": 0.84, "isotope": "17O", "quadrupole_coupling_size_MHz": 1.91, "highest_NQR_line_MHz": 0.52}}}, "structure": {"cell": {"a": 9.714, "b": 5.561, "c": 5.593, "beta": 124.76}, "sites": [["Sr", "4i", 0.2507, 0, 0.7517], ["Ti", "2a", 0, 0, 0], ["Mo", "2d", 0, 0.5, 0.5], ["O", "4i", 0.2417, 0, 0.2867], ["O", "8j", 0.0241, 0.2483, 0.776]], "relaxed_in": "r²SCAN+U (U = 1.4 eV on Ti and 2.7 eV on Mo)", "starting_structure": "a calculated one from the Open Quantum Materials Database"}, "ground_state": {"method": "r²SCAN+U", "program": "dft", "energy_above_hull_meV_per_atom": 7, "magnetic_order": "antiferromagnetic"}, "notes_on_the_results": {"notes": ["Where the asymmetry is near 1, Vzz's sign and axis say little.", "The remaining notes are on the crystal's structure and ground state.", "The crystal's relaxation began in space group Fm-3m with 10 atoms in the primitive cell, and didn't keep that symmetry.", "The electrons with a U may settle in several states, and this is the lowest that a search found in this cell."]}, "run_times": {"this_property": ["r²SCAN+U single point with electric field gradients (20 atoms, 150 k-points, spin-polarised): 36 s on 16 vCPUs (AMD EPYC)."]}}